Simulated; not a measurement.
{"formula": "Sc20Si12C", "space_group": "P2/m", "property": "electric field gradients and quadrupole couplings", "method": {"name": "r²SCAN", "program": "dft", "known_error": "In our tests on 74 crystals, 83 quadrupole couplings of various elements lay typically 10% from the measured ones, and within 25% four times in five, though small ones can be far off."}, "notes": ["The gradients are for atoms at rest. Vzz is the tensor's principal value of largest size. A coupling is the size of eQVzz/h, for the isotope's tabulated quadrupole moment Q (Stone, IAEA, INDC(NDS)-0833, 2021). A site's number counts its element's sites in the structure's order."], "caution": "Some of these results are doubtful; see the notes after them.", "values": {"sites": {"Sc1": {"Vzz_1e21_V_per_m2": 0.54, "asymmetry": 0.83, "Vzz_axis": "along c", "isotope": "45Sc", "quadrupole_coupling_size_MHz": 2.88, "highest_NQR_line_MHz": 0.572}, "Sc2": {"Vzz_1e21_V_per_m2": 0.79, "asymmetry": 0.85, "Vzz_axis": "along b", "isotope": "45Sc", "quadrupole_coupling_size_MHz": 4.21, "highest_NQR_line_MHz": 0.833}, "Sc3": {"Vzz_1e21_V_per_m2": 0.44, "asymmetry": 0.31, "Vzz_axis": "along b", "isotope": "45Sc", "quadrupole_coupling_size_MHz": 2.32, "highest_NQR_line_MHz": 0.492}, "Sc4": {"Vzz_1e21_V_per_m2": -1.17, "asymmetry": 0.72, "Vzz_axis": "along a (towards a neighbouring Sc)", "isotope": "45Sc", "quadrupole_coupling_size_MHz": 6.24, "highest_NQR_line_MHz": 1.27}, "Sc5": {"Vzz_1e21_V_per_m2": 3.49, "asymmetry": 0.75, "Vzz_axis": "at 81° to its shortest bond (to C)", "isotope": "45Sc", "quadrupole_coupling_size_MHz": 18.6, "highest_NQR_line_MHz": 3.74}, "Sc6": {"Vzz_1e21_V_per_m2": -2.53, "asymmetry": 0.63, "Vzz_axis": "along b (towards a neighbouring Si)", "isotope": "45Sc", "quadrupole_coupling_size_MHz": 13.5, "highest_NQR_line_MHz": 2.76}, "Sc7": {"Vzz_1e21_V_per_m2": 3.52, "asymmetry": 0.64, "Vzz_axis": "at 82° to its shortest bond (to C)", "isotope": "45Sc", "quadrupole_coupling_size_MHz": 18.7, "highest_NQR_line_MHz": 3.84}, "Sc8": {"Vzz_1e21_V_per_m2": -2.32, "asymmetry": 0.78, "Vzz_axis": "towards a neighbouring Si", "isotope": "45Sc", "quadrupole_coupling_size_MHz": 12.4, "highest_NQR_line_MHz": 2.48}, "Si1": {"Vzz_1e21_V_per_m2": 3.64, "asymmetry": 0.14}, "Si2": {"Vzz_1e21_V_per_m2": 3.31, "asymmetry": 0.04}, "Si3": {"Vzz_1e21_V_per_m2": 3.46, "asymmetry": 0.06}, "Si4": {"Vzz_1e21_V_per_m2": 3.38, "asymmetry": 0.17}, "C": {"Vzz_1e21_V_per_m2": 0.05, "asymmetry": 0.66}}}, "structure": {"cell": {"a": 5.85, "b": 13.668, "c": 7.895, "beta": 90.02}, "sites": [["Sc", "2i", 0, 0.3357, 0], ["Sc", "2j", 0.5, 0.3312, 0], ["Sc", "2k", 0, 0.1697, 0.5], ["Sc", "2l", 0.5, 0.1643, 0.5], ["Sc", "2m", 0.2268, 0, 0.7659], ["Sc", "2n", 0.2521, 0.5, 0.2577], ["Sc", "4o", 0.2269, 0.1174, 0.1178], ["Sc", "4o", 0.2518, 0.3794, 0.6202], ["Si", "2m", 0.2402, 0, 0.4001], ["Si", "2n", 0.2556, 0.5, 0.8946], ["Si", "4o", 0.2461, 0.1999, 0.8005], ["Si", "4o", 0.2525, 0.303, 0.3025], ["C", "1a", 0, 0, 0]], "relaxed_in": "r²SCAN", "starting_structure": "a guess, made by putting other elements into another crystal's structure, and relaxing or resizing it with learned potentials"}, "ground_state": {"method": "r²SCAN", "program": "dft", "energy_above_hull_meV_per_atom": 2, "magnetic_order": "none"}, "notes_on_the_results": {"notes": ["At Si1, Si2, Si3, Si4 and C, a coarser mesh of k-points may change the gradient by up to a quarter, or by 0.04 × 10²¹ V/m² where it is small.", "Where the asymmetry is near 1, Vzz's sign and axis say little."]}, "run_times": {"this_property": ["r²SCAN single point with electric field gradients, 2 runs (33 atoms): 38 s (80 k-points) and 78 s (162 k-points) on 16 vCPUs (Intel Xeon)."]}}